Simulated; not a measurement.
{"formula": "C16H20CoMo6N6O22", "space_group": "P-1", "property": "band gap", "method": {"name": "HSE06, without phonons or spin–orbit coupling", "program": "dft", "known_error": "In our tests on 44 magnetic insulators of 3d metals, HSE06 missed the measured gap, mostly an edge of absorption, by 0.7 eV on average, and was usually too wide."}, "notes": ["The least direct gap is taken within one spin.", "Excitations within a partly filled d shell can absorb light far below this gap.", "Coordinates of k are in the reciprocal axes of the conventional cell.", "The remaining notes are on the crystal's structure and ground state.", "r²SCAN+rVV10 can choose the wrong magnetic order, or give one to a crystal that really has none."], "caution": "The crystal's structure or ground state is in some doubt; see the notes after the results.", "values": {"band_gap_eV": 2.98, "gap_type": "between opposite spins", "valence_top_at": "zone-boundary point k = (0.5, −0.5, 0)", "conduction_bottom_at": "zone-boundary point k = (0.5, 0, −0.5)", "least_direct_gap_eV": 3.0, "least_direct_gap_at": "zone-boundary point k = (0.5, −0.5, 0)"}, "structure": {"cell": {"a": 7.59, "b": 9.994, "c": 10.152, "alpha": 106.77, "beta": 92.26, "gamma": 99.19}, "sites": [["Co", "1a", 0, 0, 0], ["Mo", "2i", -0.004, 0.0954, 0.3803], ["Mo", "2i", 0.3043, 0.1949, 0.6433], ["Mo", "2i", 0.5059, 0.9257, 0.642], ["C", "2i", 0.1603, 0.7199, 0.8872], ["C", "2i", 0.1685, 0.6069, 0.3022], ["C", "2i", 0.1851, 0.6418, 0.0689], ["C", "2i", 0.2195, 0.6133, 0.9306], ["C", "2i", 0.2152, 0.5373, 0.3932], ["C", "2i", 0.2245, 0.5698, 0.1685], ["C", "2i", 0.3243, 0.4603, 0.1316], ["C", "2i", 0.3704, 0.3965, 0.2277], ["O", "2i", -0.0018, 0.728, 0.5912], ["O", "2i", 0.0109, 0.0301, 0.2029], ["O", "2i", 0.0468, 0.1264, 0.5974], ["O", "2i", 0.2537, 0.96, 0.6198], ["O", "2i", 0.2586, 0.0882, 0.4101], ["O", "2i", 0.2613, 0.1009, 0.0154], ["O", "2i", 0.3173, 0.2371, 0.821], ["O", "2i", 0.3336, 0.3546, 0.6074], ["O", "2i", 0.4249, 0.7513, 0.6255], ["O", "2i", 0.4508, 0.9953, 0.1832], ["O", "2i", 0.4808, 0.8736, 0.4043], ["N", "2i", 0.0929, 0.8082, 0.9904], ["N", "2i", 0.1074, 0.7587, 0.0989], ["N", "2i", 0.3162, 0.4365, 0.355], ["H", "2i", 0.0697, 0.8143, 0.1907], ["H", "2i", 0.09, 0.6897, 0.3372], ["H", "2i", 0.1617, 0.7362, 0.7867], ["H", "2i", 0.1759, 0.5604, 0.4972], ["H", "2i", 0.2759, 0.5257, 0.8692], ["H", "2i", 0.3039, 0.1364, 0.9398], ["H", "2i", 0.351, 0.0564, 0.0497], ["H", "2i", 0.3497, 0.3884, 0.4269], ["H", "2i", 0.3658, 0.4237, 0.0285], ["H", "2i", 0.4507, 0.3144, 0.2078]], "relaxed_in": "r²SCAN+rVV10", "starting_structure": "a measured one from the Crystallography Open Database"}, "ground_state": {"method": "r²SCAN+rVV10", "program": "dft", "energy_above_hull_meV_per_atom": 151, "band_gap_eV": 1.4, "magnetic_order": "ferromagnetic", "kind_of_order_is_decided_in_this_method": false}, "notes_on_the_results": {"notes": ["The valence top is in the minority spin, and the conduction bottom in the other.", "The remaining notes are on the crystal's structure and ground state.", "The magnetic order is undecided, since the lowest states are too close to rank with confidence. The spins lie 7.6 Å or more apart and hardly couple, so they would be paramagnetic at all but the lowest temperatures.", "The gap depends on the order: in r²SCAN+rVV10 and on the same k-points, another state, with opposed spins and no net moment, has a gap that is 0.06 eV wider."]}, "run_times": {"this_property": ["HSE06 single point with band energies (71 atoms, 12 k-points, bands at 6 k-points, spin-polarised): 2.4 min on 32 vCPUs (AMD EPYC)."]}}